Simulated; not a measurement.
{"formula": "V3FeRh2", "space_group": "Cmmm", "property": "relaxed structure and formation energy", "method": {"name": "r²SCAN", "program": "dft", "known_error": "On magnetic metals in our tests, it missed measured formation enthalpies by 0.08 eV per atom and volumes by 2% on average. Its competing phases and elements may have used any of our builds. Put on one zero, their energies agreed within 0.13 meV per atom in nine of ten, but about one magnetic run in fifty ended in another state."}, "notes": ["A learned potential took the relaxation's first steps, and DFT finished it. No distortion of lower symmetry was looked for, except any that an order of spins or orbitals brings, so the crystal may be unstable against one.", "The hull is built from a list of measured and predicted phases of these elements, in the same method. Most of those were relaxed by a learned potential and then loosely by DFT, which in a few left the potential's cell as it was.", "In our tests the cohesive energies of 22 transition metals missed by 0.4 eV per atom on average, and a compound carries its elements' errors in proportion.", "The states at the Fermi level are averaged over about 0.1 eV.", "A label such as V1 counts that element's sites, in the structure's order.", "The formation energy is relative to bcc V, ferromagnetic bcc Fe and fcc Rh.", "Our list of phases has no other structure of this formula, so none was compared.", "r²SCAN puts the magnetic metals Cr, Fe and Co too low in energy beside many of their compounds, so one that has been made can seem unstable, most of all where that element is among its competing phases. In our tests, the formation energies of CoSb, Co₂P, Zr₂Co, HfCo₂, FeGe, FeSi and Cr₃Si lay about 0.1 to 0.2 eV per atom above measured ones, but those of Pt's alloys with Cr or Fe (CrPt₃, FePt, FePt₃ and Fe₃Pt) lay about as far below.", "r²SCAN can give a metal moments that are too large, or that the real one lacks, and can choose the wrong order."], "values": {"formation_energy_eV_per_atom": -0.217, "energy_above_hull_meV_per_atom": 136, "cohesive_energy_eV_per_atom": 5.14, "band_gap_eV": 0.0, "states_at_fermi_level_per_eV_per_atom": 0.95, "unenhanced_sommerfeld_coefficient_mJ_per_K2_per_mol_of_atoms": 2.23, "density_g_per_cm3": 8.58, "volume_Å3_per_atom": 13.37, "magnetic_order": "antiferromagnetic", "kind_of_order_is_decided_in_this_method": true, "net_moment_μB_per_formula_unit": 0.0, "dimensions_of_bonding": 3, "is_polar": false, "nearest_neighbours_Å": {"V–Fe": 2.57, "V–Rh": 2.61}, "neighbours": {"V1": "2 Fe at 2.60 Å, 6 Rh (2 at 2.61, 2 at 2.62 and 2 at 2.63 Å) and 4 V at 2.81 Å [cuboctahedron]", "V2": "3 Fe (1 at 2.57 and 2 at 2.58 Å), 5 Rh at 2.61 to 2.69 Å and 4 V (2 at 2.73 and 2 at 2.81 Å) [cuboctahedron]", "Fe": "8 V (2 at 2.57, 4 at 2.58 and 2 at 2.60 Å), 2 Rh at 2.77 Å and 2 Fe at 2.81 Å [cuboctahedron]", "Rh1": "8 V at 2.61 Å and 4 Fe at 2.77 Å [cuboctahedron]", "Rh2": "8 V (4 at 2.62 and 4 at 2.69 Å) and 4 Rh at 2.79 Å [cuboctahedron]", "Rh3": "8 V (4 at 2.63 and 4 at 2.66 Å) and 4 Rh (2 at 2.78 and 2 at 2.79 Å) [cuboctahedron]"}, "lowest_mixture_of_other_formulas": [{"formula": "VRh", "space_group": "Cmmm", "share_of_atoms": 0.556, "formation_energy_eV_per_atom": -0.442, "structure_is_from": "the Materials Project"}, {"formula": "VFe3", "space_group": "Immm", "share_of_atoms": 0.222, "formation_energy_eV_per_atom": -0.115, "structure_is_from": "our own calculations"}, {"formula": "V3Rh", "space_group": "Pm-3n", "share_of_atoms": 0.222, "formation_energy_eV_per_atom": -0.365, "structure_is_from": "the Materials Project"}], "energy_above_that_mixture_meV_per_atom": 136}, "structure": {"cell": {"a": 3.932, "b": 11.825, "c": 6.902}, "sites": [["V", "4k", 0, 0, 0.2487], ["V", "8n", 0, 0.3303, 0.2409], ["Fe", "4i", 0, 0.1649, 0], ["Rh", "2b", 0.5, 0, 0], ["Rh", "2c", 0.5, 0, 0.5], ["Rh", "4j", 0, 0.167, 0.5]], "relaxed_in": "r²SCAN", "before_relaxation": {"source": "a calculated one from the Alexandria database", "space_group": "Cmmm", "cell": {"a": 3.871, "b": 11.616, "c": 6.996}, "sites": [["V", "4k", 0, 0, 0.2431], ["V", "8n", 0, 0.3274, 0.2309], ["Fe", "4i", 0, 0.1663, 0], ["Rh", "2b", 0.5, 0, 0], ["Rh", "2c", 0.5, 0, 0.5], ["Rh", "4j", 0, 0.1666, 0.5]]}}, "run_times": {"relaxation_and_ground_state": ["The learned potential PET-OMat, first guess at the structure, which DFT may not use (12 atoms): 9 s on 4 vCPUs (AMD EPYC).", "r²SCAN single point (12 atoms, 72 k-points, spin-polarised): 2.9 min on 4 vCPUs (Intel Xeon).", "r²SCAN single point, 2 runs (12 atoms, spin-polarised, light settings): 2.0 min (300 k-points) and 2.0 min (240 k-points) on 16 vCPUs (AMD EPYC).", "r²SCAN relaxation, 7 runs (spin-polarised): from 21 s (12 atoms, 240 k-points, 6 steps) to 71 s (24 atoms, 160 k-points, 6 steps) on 16 vCPUs, summing to 4.8 min.", "r²SCAN single point (12 atoms, 300 k-points, light settings): 22 s on 4 vCPUs (Intel Xeon).", "r²SCAN single point, 76 runs (spin-polarised): from 6 s (12 atoms, 240 k-points, light settings) to 3.0 min (24 atoms, 150 k-points, light settings) on 16 vCPUs, summing to 33 min.", "r²SCAN single point with band energies (24 atoms, 324 k-points, bands at 150 k-points, spin-polarised): 92 s on 16 vCPUs (Intel Xeon).", "Together these used 12 vCPU-hours."]}}